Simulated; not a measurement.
{"series": "on α-cristobalite SiO₂(101) with 4.9 single silanols per nm²: first SiMe₂Cl₂ binds at O–H and loses Cl as HCl; and in this step HY replaces the grafted group's Cl with Y, releasing HCl", "what_changes": "the molecule HY", "about": "These values are gathered from the members' own records, and the series may have further members that aren't given here. A pair of members is compared in the methods that have both. The methods disagree on it if two put it in opposite orders, each by more than any stated margin, and it's otherwise too close to tell if one is within that margin. Signs are counted likewise. A percentage is null where the mean size is within the margin. Agreement between methods doesn't show that they're right.", "quantities": [{"quantity": "the barrier from the lowest earlier minimum on the surface to the saddle, in eV", "methods_and_checks": ["Plane-wave PAW DFT on slabs in VASP 6.6.1, with no zero-point terms. A learned potential proposed the structures, r²SCAN+rVV10 converged them, and any other method is a single point on those. This sort of step missed our check against measurements. Against 4 measured apparent activation energies, of silanes with silica's OH and of water with Al–CH₃, with zero-point terms added, r²SCAN+rVV10 was off by 0.27 eV on average (31% of their mean size), and too low in 2. On the same structures the error was 0.26 eV (30%) in HSE06-D3(BJ), 0.28 eV (33%) in rev-vdW-DF2, 0.48 eV (56%) in RPBE. Of 5 differences over 0.3 eV between those cases, r²SCAN+rVV10 had the right sign in 3, and was off by 0.45 eV (55%) on average. One reference was measured in supercritical CO₂, and one is our slope through two measured rates. No barrier of a metal precursor, or on a nitride, was checked. As a rough test of energies, one molecule's ligand exchanges in r²SCAN+rVV10 released this share of a whole cycle's measured heat, which includes the film's condensation: 72% for Al₂O₃. These checks, and any counts of repeated searches, are from calculations in our DFT code, another code. On our DFT code's structures for 81 cases, VASP's barriers and energies differed from that code's by a mean 0.016 eV in r²SCAN+rVV10 (1.4% of their mean size), by 0.009 eV or less in HSE06-D3(BJ) and RPBE (under 1%), and by 0.031 eV in rev-vdW-DF2 (3%). In the 38 quickest of 64 cases that were repeated whole, r²SCAN+rVV10's values differed by a median 0.013 eV (1%). But three of those searches ended with another path or site, and had values up to fourfold, or 1.5 eV, apart. RPBE has no dispersion term, so can put a state that dispersion binds, as it does a large adsorbed molecule, far too high. The methods' agreement is therefore also counted without it. A value “on a cluster” is a hybrid's on the slab, corrected to the named method on a cluster that is cut from it, and so isn't independent of that hybrid's."], "members": [{"member": "H₂O", "note": "Its own record lists a doubt.", "r²SCAN+rVV10": 1.01, "CCSD(T) on a cluster": 1.14, "HSE06-D3(BJ)": 1.11, "rev-vdW-DF2": 1.02, "RPBE": 1.26, "ωB97M-V on a cluster": 1.09}, {"member": "NH₃", "note": "Its own record lists a doubt.", "r²SCAN+rVV10": 0.78, "CCSD(T) on a cluster": 0.89, "HSE06-D3(BJ)": 0.86, "rev-vdW-DF2": 0.8, "RPBE": 1.01, "ωB97M-V on a cluster": 0.86}], "agreement": {"margin": 0.03, "all methods but CCSD(T) on a cluster and RPBE and ωB97M-V on a cluster": {"on_each_member's_sign": {"agree": 2, "disagree": 0}, "on_each_pair's_order": {"agree": 1, "disagree": 0}}, "all methods": {"on_each_member's_sign": {"agree": 2, "disagree": 0}, "on_each_pair's_order": {"agree": 1, "disagree": 0}}, "HSE06-D3(BJ) against r²SCAN+rVV10": {"on_each_member's_sign": {"agree": 2, "disagree": 0}, "on_each_pair's_order": {"agree": 1, "disagree": 0}, "mean_difference": 0.09, "mean_absolute_difference_as_percent_of_the_mean_size": 10.1, "mean_absolute_difference_in_changes_between_members_as_percent_of_their_mean_size": 8.7}, "rev-vdW-DF2 against r²SCAN+rVV10": {"on_each_member's_sign": {"agree": 2, "disagree": 0}, "on_each_pair's_order": {"agree": 1, "disagree": 0}, "mean_difference": 0.015, "mean_absolute_difference_as_percent_of_the_mean_size": 1.7, "mean_absolute_difference_in_changes_between_members_as_percent_of_their_mean_size": 4.3}, "CCSD(T) on a cluster against r²SCAN+rVV10": {"on_each_member's_sign": {"agree": 2, "disagree": 0}, "on_each_pair's_order": {"agree": 1, "disagree": 0}, "mean_difference": 0.12, "mean_absolute_difference_as_percent_of_the_mean_size": 13.4, "mean_absolute_difference_in_changes_between_members_as_percent_of_their_mean_size": 8.7}, "RPBE against r²SCAN+rVV10": {"on_each_member's_sign": {"agree": 2, "disagree": 0}, "on_each_pair's_order": {"agree": 1, "disagree": 0}, "mean_difference": 0.24, "mean_absolute_difference_as_percent_of_the_mean_size": 26.8, "mean_absolute_difference_in_changes_between_members_as_percent_of_their_mean_size": 8.7}, "ωB97M-V on a cluster against r²SCAN+rVV10": {"on_each_member's_sign": {"agree": 2, "disagree": 0}, "on_each_pair's_order": {"agree": 1, "disagree": 0}, "mean_difference": 0.08, "mean_absolute_difference_as_percent_of_the_mean_size": 8.9, "mean_absolute_difference_in_changes_between_members_as_percent_of_their_mean_size": 0.0}}}, {"quantity": "the largest rise on the whole way from the reactants to the products, any desorption included, in eV", "methods_and_checks": ["Plane-wave PAW DFT on slabs in VASP 6.6.1, with no zero-point terms. A learned potential proposed the structures, r²SCAN+rVV10 converged them, and any other method is a single point on those. This sort of step missed our check against measurements. Against 4 measured apparent activation energies, of silanes with silica's OH and of water with Al–CH₃, with zero-point terms added, r²SCAN+rVV10 was off by 0.27 eV on average (31% of their mean size), and too low in 2. On the same structures the error was 0.26 eV (30%) in HSE06-D3(BJ), 0.28 eV (33%) in rev-vdW-DF2, 0.48 eV (56%) in RPBE. Of 5 differences over 0.3 eV between those cases, r²SCAN+rVV10 had the right sign in 3, and was off by 0.45 eV (55%) on average. One reference was measured in supercritical CO₂, and one is our slope through two measured rates. No barrier of a metal precursor, or on a nitride, was checked. As a rough test of energies, one molecule's ligand exchanges in r²SCAN+rVV10 released this share of a whole cycle's measured heat, which includes the film's condensation: 72% for Al₂O₃. These checks, and any counts of repeated searches, are from calculations in our DFT code, another code. On our DFT code's structures for 81 cases, VASP's barriers and energies differed from that code's by a mean 0.016 eV in r²SCAN+rVV10 (1.4% of their mean size), by 0.009 eV or less in HSE06-D3(BJ) and RPBE (under 1%), and by 0.031 eV in rev-vdW-DF2 (3%). In the 38 quickest of 64 cases that were repeated whole, r²SCAN+rVV10's values differed by a median 0.013 eV (1%). But three of those searches ended with another path or site, and had values up to fourfold, or 1.5 eV, apart. RPBE has no dispersion term, so can put a state that dispersion binds, as it does a large adsorbed molecule, far too high. The methods' agreement is therefore also counted without it. A value “on a cluster” is a hybrid's on the slab, corrected to the named method on a cluster that is cut from it, and so isn't independent of that hybrid's."], "members": [{"member": "H₂O", "note": "Its own record lists a doubt.", "r²SCAN+rVV10": 1.01, "CCSD(T) on a cluster": 1.14, "HSE06-D3(BJ)": 1.11, "rev-vdW-DF2": 1.02, "RPBE": 1.26, "ωB97M-V on a cluster": 1.09}, {"member": "NH₃", "note": "Its own record lists a doubt.", "r²SCAN+rVV10": 1.03, "CCSD(T) on a cluster": 1.03, "HSE06-D3(BJ)": 1.08, "rev-vdW-DF2": 1.01, "RPBE": 1.01, "ωB97M-V on a cluster": 1.07}], "agreement": {"margin": 0.03, "all methods but CCSD(T) on a cluster and RPBE and ωB97M-V on a cluster": {"on_each_member's_sign": {"agree": 2, "disagree": 0}, "on_each_pair's_order": {"agree": 0, "disagree": 0, "too_close_to_tell": 1}}, "all methods": {"on_each_member's_sign": {"agree": 2, "disagree": 0}, "on_each_pair's_order": {"agree": 0, "disagree": 0, "too_close_to_tell": 1}}, "HSE06-D3(BJ) against r²SCAN+rVV10": {"on_each_member's_sign": {"agree": 2, "disagree": 0}, "on_each_pair's_order": {"agree": 0, "disagree": 0, "too_close_to_tell": 1}, "mean_difference": 0.075, "mean_absolute_difference_as_percent_of_the_mean_size": 7.4, "mean_absolute_difference_in_changes_between_members_as_percent_of_their_mean_size": null}, "rev-vdW-DF2 against r²SCAN+rVV10": {"on_each_member's_sign": {"agree": 2, "disagree": 0}, "on_each_pair's_order": {"agree": 0, "disagree": 0, "too_close_to_tell": 1}, "mean_difference": -0.005, "mean_absolute_difference_as_percent_of_the_mean_size": 1.5, "mean_absolute_difference_in_changes_between_members_as_percent_of_their_mean_size": null}, "CCSD(T) on a cluster against r²SCAN+rVV10": {"on_each_member's_sign": {"agree": 2, "disagree": 0}, "on_each_pair's_order": {"agree": 0, "disagree": 0, "too_close_to_tell": 1}, "mean_difference": 0.065, "mean_absolute_difference_as_percent_of_the_mean_size": 6.4, "mean_absolute_difference_in_changes_between_members_as_percent_of_their_mean_size": null}, "RPBE against r²SCAN+rVV10": {"on_each_member's_sign": {"agree": 2, "disagree": 0}, "on_each_pair's_order": {"agree": 0, "disagree": 0, "too_close_to_tell": 1}, "mean_difference": 0.115, "mean_absolute_difference_as_percent_of_the_mean_size": 13.2, "mean_absolute_difference_in_changes_between_members_as_percent_of_their_mean_size": null}, "ωB97M-V on a cluster against r²SCAN+rVV10": {"on_each_member's_sign": {"agree": 2, "disagree": 0}, "on_each_pair's_order": {"agree": 0, "disagree": 0, "too_close_to_tell": 1}, "mean_difference": 0.06, "mean_absolute_difference_as_percent_of_the_mean_size": 5.9, "mean_absolute_difference_in_changes_between_members_as_percent_of_their_mean_size": null}}}, {"quantity": "the saddle's energy from the gas, in eV", "methods_and_checks": ["Plane-wave PAW DFT on slabs in VASP 6.6.1, with no zero-point terms. A learned potential proposed the structures, r²SCAN+rVV10 converged them, and any other method is a single point on those. This sort of step missed our check against measurements. Against 4 measured apparent activation energies, of silanes with silica's OH and of water with Al–CH₃, with zero-point terms added, r²SCAN+rVV10 was off by 0.27 eV on average (31% of their mean size), and too low in 2. On the same structures the error was 0.26 eV (30%) in HSE06-D3(BJ), 0.28 eV (33%) in rev-vdW-DF2, 0.48 eV (56%) in RPBE. Of 5 differences over 0.3 eV between those cases, r²SCAN+rVV10 had the right sign in 3, and was off by 0.45 eV (55%) on average. One reference was measured in supercritical CO₂, and one is our slope through two measured rates. No barrier of a metal precursor, or on a nitride, was checked. As a rough test of energies, one molecule's ligand exchanges in r²SCAN+rVV10 released this share of a whole cycle's measured heat, which includes the film's condensation: 72% for Al₂O₃. These checks, and any counts of repeated searches, are from calculations in our DFT code, another code. On our DFT code's structures for 81 cases, VASP's barriers and energies differed from that code's by a mean 0.016 eV in r²SCAN+rVV10 (1.4% of their mean size), by 0.009 eV or less in HSE06-D3(BJ) and RPBE (under 1%), and by 0.031 eV in rev-vdW-DF2 (3%). In the 38 quickest of 64 cases that were repeated whole, r²SCAN+rVV10's values differed by a median 0.013 eV (1%). But three of those searches ended with another path or site, and had values up to fourfold, or 1.5 eV, apart. RPBE has no dispersion term, so can put a state that dispersion binds, as it does a large adsorbed molecule, far too high. The methods' agreement is therefore also counted without it. A value “on a cluster” is a hybrid's on the slab, corrected to the named method on a cluster that is cut from it, and so isn't independent of that hybrid's."], "members": [{"member": "H₂O", "note": "Its own record lists a doubt.", "r²SCAN+rVV10": 0.26, "CCSD(T) on a cluster": 0.44, "HSE06-D3(BJ)": 0.38, "rev-vdW-DF2": 0.31, "RPBE": 0.92, "ωB97M-V on a cluster": 0.37}, {"member": "NH₃", "note": "Its own record lists a doubt.", "r²SCAN+rVV10": 0.09, "CCSD(T) on a cluster": 0.21, "HSE06-D3(BJ)": 0.16, "rev-vdW-DF2": 0.12, "RPBE": 0.71, "ωB97M-V on a cluster": 0.18}], "agreement": {"margin": 0.03, "all methods but CCSD(T) on a cluster and RPBE and ωB97M-V on a cluster": {"on_each_member's_sign": {"agree": 2, "disagree": 0}, "on_each_pair's_order": {"agree": 1, "disagree": 0}}, "all methods": {"on_each_member's_sign": {"agree": 2, "disagree": 0}, "on_each_pair's_order": {"agree": 1, "disagree": 0}}, "HSE06-D3(BJ) against r²SCAN+rVV10": {"on_each_member's_sign": {"agree": 2, "disagree": 0}, "on_each_pair's_order": {"agree": 1, "disagree": 0}, "mean_difference": 0.095, "mean_absolute_difference_as_percent_of_the_mean_size": 54.3, "mean_absolute_difference_in_changes_between_members_as_percent_of_their_mean_size": 29.4}, "rev-vdW-DF2 against r²SCAN+rVV10": {"on_each_member's_sign": {"agree": 2, "disagree": 0}, "on_each_pair's_order": {"agree": 1, "disagree": 0}, "mean_difference": 0.04, "mean_absolute_difference_as_percent_of_the_mean_size": 22.9, "mean_absolute_difference_in_changes_between_members_as_percent_of_their_mean_size": 11.8}, "CCSD(T) on a cluster against r²SCAN+rVV10": {"on_each_member's_sign": {"agree": 2, "disagree": 0}, "on_each_pair's_order": {"agree": 1, "disagree": 0}, "mean_difference": 0.15, "mean_absolute_difference_as_percent_of_the_mean_size": 85.7, "mean_absolute_difference_in_changes_between_members_as_percent_of_their_mean_size": 35.3}, "RPBE against r²SCAN+rVV10": {"on_each_member's_sign": {"agree": 2, "disagree": 0}, "on_each_pair's_order": {"agree": 1, "disagree": 0}, "mean_difference": 0.64, "mean_absolute_difference_as_percent_of_the_mean_size": 365.7, "mean_absolute_difference_in_changes_between_members_as_percent_of_their_mean_size": 23.5}, "ωB97M-V on a cluster against r²SCAN+rVV10": {"on_each_member's_sign": {"agree": 2, "disagree": 0}, "on_each_pair's_order": {"agree": 1, "disagree": 0}, "mean_difference": 0.1, "mean_absolute_difference_as_percent_of_the_mean_size": 57.1, "mean_absolute_difference_in_changes_between_members_as_percent_of_their_mean_size": 11.8}}}, {"quantity": "the adsorption energy, in eV", "methods_and_checks": ["Plane-wave PAW DFT on slabs in VASP 6.6.1, with no zero-point terms. A learned potential proposed the structures, r²SCAN+rVV10 converged them, and any other method is a single point on those. This sort of step missed our check against measurements. Against 4 measured apparent activation energies, of silanes with silica's OH and of water with Al–CH₃, with zero-point terms added, r²SCAN+rVV10 was off by 0.27 eV on average (31% of their mean size), and too low in 2. On the same structures the error was 0.26 eV (30%) in HSE06-D3(BJ), 0.28 eV (33%) in rev-vdW-DF2, 0.48 eV (56%) in RPBE. Of 5 differences over 0.3 eV between those cases, r²SCAN+rVV10 had the right sign in 3, and was off by 0.45 eV (55%) on average. One reference was measured in supercritical CO₂, and one is our slope through two measured rates. No barrier of a metal precursor, or on a nitride, was checked. As a rough test of energies, one molecule's ligand exchanges in r²SCAN+rVV10 released this share of a whole cycle's measured heat, which includes the film's condensation: 72% for Al₂O₃. These checks, and any counts of repeated searches, are from calculations in our DFT code, another code. On our DFT code's structures for 81 cases, VASP's barriers and energies differed from that code's by a mean 0.016 eV in r²SCAN+rVV10 (1.4% of their mean size), by 0.009 eV or less in HSE06-D3(BJ) and RPBE (under 1%), and by 0.031 eV in rev-vdW-DF2 (3%). In the 38 quickest of 64 cases that were repeated whole, r²SCAN+rVV10's values differed by a median 0.013 eV (1%). But three of those searches ended with another path or site, and had values up to fourfold, or 1.5 eV, apart. RPBE has no dispersion term, so can put a state that dispersion binds, as it does a large adsorbed molecule, far too high. The methods' agreement is therefore also counted without it. A value “on a cluster” is a hybrid's on the slab, corrected to the named method on a cluster that is cut from it, and so isn't independent of that hybrid's."], "members": [{"member": "H₂O", "note": "Its own record lists a doubt.", "r²SCAN+rVV10": -0.75, "CCSD(T) on a cluster": -0.7, "HSE06-D3(BJ)": -0.73, "rev-vdW-DF2": -0.71, "RPBE": -0.34, "ωB97M-V on a cluster": -0.71}, {"member": "NH₃", "note": "Its own record lists a doubt.", "r²SCAN+rVV10": -0.69, "CCSD(T) on a cluster": -0.68, "HSE06-D3(BJ)": -0.7, "rev-vdW-DF2": -0.67, "RPBE": -0.3, "ωB97M-V on a cluster": -0.68}], "agreement": {"margin": 0.03, "all methods but CCSD(T) on a cluster and RPBE and ωB97M-V on a cluster": {"on_each_member's_sign": {"agree": 2, "disagree": 0}, "on_each_pair's_order": {"agree": 0, "disagree": 0, "too_close_to_tell": 1}}, "all methods": {"on_each_member's_sign": {"agree": 2, "disagree": 0}, "on_each_pair's_order": {"agree": 0, "disagree": 0, "too_close_to_tell": 1}}, "HSE06-D3(BJ) against r²SCAN+rVV10": {"on_each_member's_sign": {"agree": 2, "disagree": 0}, "on_each_pair's_order": {"agree": 0, "disagree": 0, "too_close_to_tell": 1}, "mean_difference": 0.005, "mean_absolute_difference_as_percent_of_the_mean_size": 2.1, "mean_absolute_difference_in_changes_between_members_as_percent_of_their_mean_size": 50.0}, "rev-vdW-DF2 against r²SCAN+rVV10": {"on_each_member's_sign": {"agree": 2, "disagree": 0}, "on_each_pair's_order": {"agree": 1, "disagree": 0}, "mean_difference": 0.03, "mean_absolute_difference_as_percent_of_the_mean_size": 4.2, "mean_absolute_difference_in_changes_between_members_as_percent_of_their_mean_size": 33.3}, "CCSD(T) on a cluster against r²SCAN+rVV10": {"on_each_member's_sign": {"agree": 2, "disagree": 0}, "on_each_pair's_order": {"agree": 0, "disagree": 0, "too_close_to_tell": 1}, "mean_difference": 0.03, "mean_absolute_difference_as_percent_of_the_mean_size": 4.2, "mean_absolute_difference_in_changes_between_members_as_percent_of_their_mean_size": 66.7}, "RPBE against r²SCAN+rVV10": {"on_each_member's_sign": {"agree": 2, "disagree": 0}, "on_each_pair's_order": {"agree": 1, "disagree": 0}, "mean_difference": 0.4, "mean_absolute_difference_as_percent_of_the_mean_size": 55.6, "mean_absolute_difference_in_changes_between_members_as_percent_of_their_mean_size": 33.3}, "ωB97M-V on a cluster against r²SCAN+rVV10": {"on_each_member's_sign": {"agree": 2, "disagree": 0}, "on_each_pair's_order": {"agree": 0, "disagree": 0, "too_close_to_tell": 1}, "mean_difference": 0.025, "mean_absolute_difference_as_percent_of_the_mean_size": 3.5, "mean_absolute_difference_in_changes_between_members_as_percent_of_their_mean_size": 50.0}}}, {"quantity": "the reaction energy, in eV", "methods_and_checks": ["Plane-wave PAW DFT on slabs in VASP 6.6.1, with no zero-point terms. A learned potential proposed the structures, r²SCAN+rVV10 converged them, and any other method is a single point on those. This sort of step missed our check against measurements. Against 4 measured apparent activation energies, of silanes with silica's OH and of water with Al–CH₃, with zero-point terms added, r²SCAN+rVV10 was off by 0.27 eV on average (31% of their mean size), and too low in 2. On the same structures the error was 0.26 eV (30%) in HSE06-D3(BJ), 0.28 eV (33%) in rev-vdW-DF2, 0.48 eV (56%) in RPBE. Of 5 differences over 0.3 eV between those cases, r²SCAN+rVV10 had the right sign in 3, and was off by 0.45 eV (55%) on average. One reference was measured in supercritical CO₂, and one is our slope through two measured rates. No barrier of a metal precursor, or on a nitride, was checked. As a rough test of energies, one molecule's ligand exchanges in r²SCAN+rVV10 released this share of a whole cycle's measured heat, which includes the film's condensation: 72% for Al₂O₃. These checks, and any counts of repeated searches, are from calculations in our DFT code, another code. On our DFT code's structures for 81 cases, VASP's barriers and energies differed from that code's by a mean 0.016 eV in r²SCAN+rVV10 (1.4% of their mean size), by 0.009 eV or less in HSE06-D3(BJ) and RPBE (under 1%), and by 0.031 eV in rev-vdW-DF2 (3%). In the 38 quickest of 64 cases that were repeated whole, r²SCAN+rVV10's values differed by a median 0.013 eV (1%). But three of those searches ended with another path or site, and had values up to fourfold, or 1.5 eV, apart. RPBE has no dispersion term, so can put a state that dispersion binds, as it does a large adsorbed molecule, far too high. The methods' agreement is therefore also counted without it. A value “on a cluster” is a hybrid's on the slab, corrected to the named method on a cluster that is cut from it, and so isn't independent of that hybrid's."], "members": [{"member": "H₂O", "note": "Its own record lists a doubt.", "r²SCAN+rVV10": -0.2, "CCSD(T) on a cluster": -0.18, "HSE06-D3(BJ)": -0.11, "rev-vdW-DF2": -0.15, "RPBE": -0.06, "ωB97M-V on a cluster": -0.15}, {"member": "NH₃", "note": "Its own record lists a doubt.", "r²SCAN+rVV10": 0.26, "HSE06-D3(BJ)": 0.3, "rev-vdW-DF2": 0.25, "RPBE": 0.35}], "agreement": {"margin": 0.03, "all methods but CCSD(T) on a cluster and RPBE and ωB97M-V on a cluster": {"on_each_member's_sign": {"agree": 2, "disagree": 0}, "on_each_pair's_order": {"agree": 1, "disagree": 0}}, "all methods": {"on_each_member's_sign": {"agree": 2, "disagree": 0}, "on_each_pair's_order": {"agree": 1, "disagree": 0}}, "HSE06-D3(BJ) against r²SCAN+rVV10": {"on_each_member's_sign": {"agree": 2, "disagree": 0}, "on_each_pair's_order": {"agree": 1, "disagree": 0}, "mean_difference": 0.065, "mean_absolute_difference_as_percent_of_the_mean_size": 28.3, "mean_absolute_difference_in_changes_between_members_as_percent_of_their_mean_size": 10.9}, "rev-vdW-DF2 against r²SCAN+rVV10": {"on_each_member's_sign": {"agree": 2, "disagree": 0}, "on_each_pair's_order": {"agree": 1, "disagree": 0}, "mean_difference": 0.02, "mean_absolute_difference_as_percent_of_the_mean_size": 13.0, "mean_absolute_difference_in_changes_between_members_as_percent_of_their_mean_size": 13.0}, "RPBE against r²SCAN+rVV10": {"on_each_member's_sign": {"agree": 2, "disagree": 0}, "on_each_pair's_order": {"agree": 1, "disagree": 0}, "mean_difference": 0.115, "mean_absolute_difference_as_percent_of_the_mean_size": 50.0, "mean_absolute_difference_in_changes_between_members_as_percent_of_their_mean_size": 10.9}}}]}